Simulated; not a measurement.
{"formula": "MgCd2ZnO4", "space_group": "Imma", "property": "Seebeck coefficient against doping and temperature", "of": {"carriers": "holes"}, "method": {"name": "Boltzmann equation at a constant relaxation time, on r²SCAN's bands with spin–orbit coupling", "program": "The DFT code and BoltzTraP2 26.3.1", "known_error": "In our tests on 18 doped crystals with gaps under 1 eV in r²SCAN, it missed 76 measured coefficients by 24 μV/K in the median, and nine in ten by under 100."}, "notes": ["BoltzTraP2 interpolated the bands from 375 k-points that symmetry leaves distinct, and misses further points near the edges by about 2 meV.", "Each mass is that of one parabolic band with as many holes and the same conductivity or Seebeck coefficient. Those are of the holes alone, and count the undoped crystal's own among them.", "The values without an axis are for grains of all orientations side by side.", "While one sign of carrier conducts, the coefficient depends on how the relaxation time changes with energy, and not on its length. The second set of values has scattering in proportion to the density of states, which in doped crystals missed measurements by more, nearly always falling short, and sometimes had the wrong sign.", "Doping only moves the Fermi level in the static crystal's bands, which is crude at 10²¹ per cm³. Phonon drag and polarons are left out, and whether the crystal can be so doped or so heated isn't calculated.", "The remaining notes are on the crystal's structure and ground state.", "The gap of an oxide of Zn, Cd, In or tetravalent Sn in r²SCAN is often half the real one."], "caution": "Some of these results are doubtful; see the notes after them.", "values": {"net_doping_per_cm3": [1e+18, 1e+19, 1e+20, 1e+21], "seebeck_coefficient_microvolt_per_K": {"300 K": [692, 495, 304, 139], "600 K": [790, 592, 395, 204], "900 K": [570, 629, 434, 238]}, "seebeck_coefficient_with_scattering_by_density_of_states_microvolt_per_K": {"300 K": [561, 365, 192, 95], "600 K": [701, 522, 329, 168], "900 K": [-583, 330, 392, 211]}, "seebeck_coefficient_by_axis_microvolt_per_K": {"a": {"300 K": [714, 516, 322, 145], "600 K": [798, 600, 402, 208], "900 K": [574, 633, 438, 241]}, "b": {"300 K": [720, 523, 330, 156], "600 K": [811, 613, 415, 220], "900 K": [550, 644, 449, 251]}, "c": {"300 K": [667, 470, 281, 123], "600 K": [771, 572, 376, 188], "900 K": [584, 614, 419, 224]}}, "conductivity_over_relaxation_time_1e18_per_ohm_m_s": {"300 K": [0.028, 0.28, 2.8, 27], "600 K": [0.027, 0.27, 2.7, 26], "900 K": [0.032, 0.26, 2.6, 25]}, "conductivity_over_relaxation_time_by_axis_1e18_per_ohm_m_s": {"a": {"300 K": [0.025, 0.25, 2.5, 27], "600 K": [0.026, 0.26, 2.6, 26], "900 K": [0.032, 0.26, 2.6, 25]}, "b": {"300 K": [0.019, 0.19, 1.9, 21], "600 K": [0.021, 0.22, 2.2, 22], "900 K": [0.029, 0.22, 2.2, 23]}, "c": {"300 K": [0.042, 0.42, 4.1, 34], "600 K": [0.033, 0.33, 3.3, 31], "900 K": [0.036, 0.29, 2.9, 28]}}, "undoped_seebeck_coefficient_microvolt_per_K": {"600 K": -482, "900 K": -299}, "undoped_seebeck_coefficient_with_scattering_by_density_of_states_microvolt_per_K": {"600 K": -791, "900 K": -512}, "undoped_seebeck_coefficient_by_axis_microvolt_per_K": {"a": {"600 K": -489, "900 K": -299}, "b": {"600 K": -545, "900 K": -328}, "c": {"600 K": -415, "900 K": -273}}, "undoped_conductivity_over_relaxation_time_1e18_per_ohm_m_s": {"600 K": 0.00069, "900 K": 0.032}, "undoped_conductivity_over_relaxation_time_by_axis_1e18_per_ohm_m_s": {"a": {"600 K": 0.00068, "900 K": 0.031}, "b": {"600 K": 0.00067, "900 K": 0.031}, "c": {"600 K": 0.00072, "900 K": 0.032}}, "undoped_carriers_of_each_sign_per_cm3": {"600 K": 4500000000000000.0, "900 K": 2.2e+17}, "fermi_level_below_the_valence_band_top_eV": {"300 K": [-0.12, -0.06, 0.0, 0.09], "600 K": [-0.32, -0.2, -0.08, 0.05], "900 K": [-0.54, -0.37, -0.19, 0.01]}, "conductivity_mass_in_electron_masses": {"300 K": [0.99, 0.99, 1.0, 1.0], "600 K": [1.0, 1.0, 1.0, 1.1], "900 K": [1.1, 1.1, 1.1, 1.1]}, "seebeck_mass_in_electron_masses": {"300 K": [4.7, 4.7, 4.9, 5.5], "600 K": [5.0, 5.0, 5.0, 5.0], "900 K": [4.5, 4.5, 4.5, 4.4]}, "highest_power_factor_over_relaxation_time_1e10_W_per_m_K2_s": {"300 K": 53, "600 K": 110, "900 K": 140}, "doping_at_that_power_factor_per_cm3": {"300 K": 1e+21, "600 K": 1e+21, "900 K": 1e+21}, "seebeck_coefficient_at_that_power_factor_microvolt_per_K": {"300 K": 139, "600 K": 204, "900 K": 238}, "gap_of_these_bands_eV": 0.98}, "structure": {"cell": {"a": 6.327, "b": 6.345, "c": 8.975}, "sites": [["Mg", "4c", 0.25, 0.25, 0.25], ["Cd", "4a", 0, 0, 0], ["Cd", "4d", 0.25, 0.25, 0.75], ["Zn", "4b", 0, 0, 0.5], ["O", "8h", 0, 0.0206, 0.2577], ["O", "8i", 0.2314, 0.25, 0.4894]], "relaxed_in": "r²SCAN", "starting_structure": "a calculated one from the Alexandria database"}, "ground_state": {"method": "r²SCAN", "program": "dft", "energy_above_hull_meV_per_atom": 77, "magnetic_order": "none"}, "notes_on_the_results": {"notes": ["The undoped crystal's own electrons and holes change the coefficient by 10 μV/K or more up to 10¹⁸ per cm³ at 900 K, and the second set's often at heavier doping and lower temperature too. Those values hang on the gap, and on giving electrons and holes the same relaxation time. r²SCAN usually makes a gap too narrow. HSE06 gives these bands a gap of 1.92 eV.", "The bands have a gap of 0.98 eV, against a gap of 0.99 eV without spin–orbit coupling.", "Within 0.3 eV of their top, the valence bands have maxima at Γ (one valley), at Γ (one valley, 0.02 eV lower), at Γ (one valley, 0.04 eV lower) and at Γ (one valley, 0.11 eV lower).", "The undoped values hang on the gap, and the coefficient above all on the assumption that electrons and holes have the same relaxation time. At 600 K they hold only for a perfect crystal, since a real one's defects can outnumber so few carriers. At 600 K the coefficient can be tens of μV/K off, since the sums count no state over 18 kT from the Fermi level. At 300 K the gap is too wide for the sums to give them.", "The highest power factor is sought among the dopings of 10¹⁷ to 10²¹ per cm³ that give the coefficient the carriers' own sign, and leave the Fermi level within 0.5 eV of the gap. At 300, 600 and 900 K it is still rising at one of those limits."]}, "run_times": {"this_property": ["r²SCAN+SOC single point with band energies, 3 runs (16 atoms, 5×5×5 k-mesh): from 23 s (bands at 46 k-points) to 53 s (bands at 180 k-points) on 16 vCPUs (AMD EPYC), summing to 2.0 min.", "BoltzTraP2, band interpolation and Boltzmann transport (16 atoms, 9 bands, 375 irreducible k-points): 5 s on 4 vCPUs (AMD EPYC).", "BoltzTraP2, band interpolation and search for valleys (16 atoms, 9 bands, 375 irreducible k-points): 3 s on 4 vCPUs (AMD EPYC).", "Together these used 32 vCPU-minutes."]}}